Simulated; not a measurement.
{"formula": "MgAg", "space_group": "Pm-3m", "property": "relaxed structure and ground state", "method": {"name": "revPBE", "program": "dft", "in_general": "The crystal is relaxed with density functional theory in a plane-wave PAW code, using revPBE, a GGA functional, with spin. DFT starts from a learned potential's guess (PET-MAD or PET-OMat) where that lies near the starting structure, and from the starting structure too where the guess goes far. A few collinear magnetic orders are tried wherever a moment survives, and the relaxation keeps the starting symmetry unless such an order lowers it. All this is at 0 K, for perfectly ordered crystals, without zero-point energy, spin–orbit coupling, a Hubbard U or long-range dispersion forces."}, "structure": {"cell": {"a": 3.37}, "sites": [["Mg", "1a", 0, 0, 0], ["Ag", "1b", 0.5, 0.5, 0.5]], "relaxed_in": "revPBE", "starting_structure": "a measured one from the Crystallography Open Database", "before_relaxation": {"space_group": "Pm-3m", "cell": {"a": 3.311}, "sites": [["Mg", "1a", 0, 0, 0], ["Ag", "1b", 0.5, 0.5, 0.5]]}}, "values": {"volume_Å3_per_atom": 19.13, "density_g_per_cm3": 5.74, "formation_energy_eV_per_atom": -0.242, "band_gap_eV": 0.0, "magnetic_order": "none"}, "measured": ["Measured at an unlisted temperature: a = 3.311 Å (Matsuo et al., Scripta Metallurgica, 1978; COD 1509456). The relaxed volume is 5.4% larger."], "notes_on_the_results": {"notes": ["Relaxed MgAg: space group Pm-3m, 2 atoms in the primitive cell, 19.13 Å³ per atom, 5.74 g/cm³", "Neighbours: Mg has 8 Ag at 2.92 Å and 6 Mg at 3.37 Å. Ag has 8 Mg at 2.92 Å and 6 Ag at 3.37 Å.", "Formation energy: −0.242 eV per atom, from hcp Mg (space group P6_3/mmc) and fcc Ag (space group Fm-3m).", "Magnetism: no moments. No lower state came from starting with parallel spins.", "Band gap (revPBE): none, so it is a metal. The density of states at the Fermi level, averaged over about 0.1 eV, is 0.30 per eV per atom."]}, "run_times": {"this_calculation": ["The learned potential PET-MAD, first guess at the structure, which DFT may not use (2 atoms): 14 s on 4 vCPUs (Intel Xeon).", "revPBE single point, 4 runs (2 atoms): from 1 s (256 k-points, spin-polarised) to 3 s (1,372 k-points, spin-polarised, light settings) on 4 vCPUs, summing to 8 s.", "revPBE relaxation, 2 runs (2 atoms): 7 s (5,488 k-points, 4 steps) and 10 s (2,916 k-points, 5 steps) on 4 vCPUs.", "revPBE single point with band energies (2 atoms, 1,024 k-points, bands at 190 k-points): 3 s on 4 vCPUs (AMD EPYC).", "Together these used 2.8 vCPU-minutes."]}}